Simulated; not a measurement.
{"formula": "Bi2SbSe4", "space_group": "C2/m", "property": "optical response and colour of a metal", "method": {"name": "r²SCAN+rVV10", "program": "dft", "known_error": "In our tests on 21 metals, its reflectance near 633 nm missed the measured one by 4 percentage points in the median, but by 19 to 28 in copper, TiN and AuAl₂, and in an earlier test by 38 in VN."}, "notes": ["The spectrum is that of independent particles, without local fields or spin–orbit coupling. The free electrons' damping isn't calculated, but taken as 0.1 eV. The transitions between bands are smeared by 0.1 eV, and their lifetimes, which would smooth peaks and dips, are left out.", "A reflectance is a flat surface's at normal incidence, and the colour is that of its mirror reflection in daylight. They and ε are means over polarisations. The film is free-standing and has that mean ε, and the sunlight is AM1.5G. The sphere is far smaller than the wavelength, and a value for a range is a mean over photon energy.", "The lowest plasmon is taken as the first energy at which ε₁ rises through zero with an ε₂ under 2, or under 5 if that zero is sharp. The strongest peak of energy loss can lie far higher. Over 8 eV ε₁ often grazes zero, so the plasmon can be many eV wide, and another zero could have counted. Its energy hasn't been tested against measurement."], "structure": {"cell": {"a": 15.426, "b": 4.018, "c": 7.391, "beta": 113.3}, "sites": [["Bi", "4i", 0.2676, 0, 0.2806], ["Sb", "2a", 0, 0, 0], ["Se", "4i", 0.1246, 0, 0.4493], ["Se", "4i", 0.3749, 0, 0.0246]], "relaxed_in": "r²SCAN+rVV10", "starting_structure": "a calculated one from the Alexandria database"}, "values": {"unscreened_plasma_energy_of_free_electrons_eV": 2.66, "least_unscreened_plasma_energy_over_polarisations_eV": 1.41, "polarisation_of_plasmon_and_onset": "in the direction in which the crystal conducts best", "lowest_plasmon_eV": 16.55, "interband_onset_eV": null, "reflectance_percent": {"450 nm": 54, "550 nm": 50, "633 nm": 47, "650 nm": 46}, "permittivity_at_633_nm": {"ε1": 16, "ε2": 16}, "interband_ε2": {"0.5 eV": 7.7, "0.75 eV": 7.9, "1 eV": 12, "1.25 eV": 16, "1.5 eV": 14, "2 eV": 16, "3 eV": 20, "5 eV": 7.5}, "colour_CIELAB": {"L*": 76, "a*": -2, "b*": -4, "C*": 4}, "sunlight_absorbed_by_an_opaque_piece_percent": 52, "daylight_through_a_10_nm_film_percent": 21, "width_of_hyperbolic_range_eV": 0.09, "absorption_of_a_small_sphere_in_water_um2_per_um3": {"400 to 700 nm": 9.6, "700 to 1350 nm": 3.3}, "mean_interband_ε2_from_800_to_2500_nm": 12}, "ground_state": {"method": "r²SCAN+rVV10", "program": "dft", "energy_above_hull_meV_per_atom": 129, "magnetic_order": "none"}, "notes_on_the_results": {"notes": ["The free electrons' plasma energy is 2.66 eV (3.1 along b, 3.1 at 56° from c and 1.4 at 32° from a). The plasmon is given for light polarised in the direction in which the crystal conducts best. That polarisation's ε₁ first rises through zero at 0.82 eV, but with an ε₂ of 12 that is too damped to count as a plasmon. The lowest zero that is sharp, or has little loss, is the plasmon at 16.55 eV.", "Up to 8 eV, the mean ε₂ of the transitions between bands has a local peak of 24 at 2.6 eV. For light polarised in the direction in which the crystal conducts best, the ε₂ of the transitions between bands is already over 1 at 0.3 eV, the lowest energy that is looked at, so no onset is given. A clear window, in which it stays under 1 just above the plasmon, is looked for only where the plasmon lies under 5 eV.", "At 633 nm, depending on the polarisation, the reflectance runs from 45 to 49%, a contrast of 4 points.", "The absorption of a small sphere of it in water has no strong, clear peak between 0.5 and 5 eV, but rises to 70 μm² per μm³ by 5 eV. The sphere's plasmon needs ε₁ near −3.5 and a small ε₂.", "From 0.36 eV to 0.45 eV the crystal is hyperbolic: ε₁ is negative for one polarisation and positive for another, and in both larger in size than ε₂. The loss matters least at 0.38 eV, where ε is −37 + 27i along b and 6.8 + 4.9i at 30° from a. Its lower end is set by the positive ε₁, and just beyond it ε is 4.7 + 5.5i at 30° from a. Its upper end is set by the negative ε₁, and just beyond it ε is −21 + 21i along b.", "The remaining notes are on the crystal's structure and ground state.", "Spin–orbit coupling takes the ground state's density of states at the Fermi level from 0.28 to 0.36 per eV per atom."]}, "run_times": {"this_property": ["r²SCAN+rVV10 single point with independent-particle optics (7 atoms, 288 k-points, 58 empty bands): 5.6 min on 16 vCPUs (AMD EPYC)."]}}